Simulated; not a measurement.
{"formula": "GdPdAuSi2", "space_group": "I-4m2", "property": "orbital make-up of the electronic states", "method": {"name": "r²SCAN, with Löwdin's projections of the states", "program": "our DFT code", "known_error": "In our tests on 61 crystals, our DFT code and VASP agreed within 0.05 eV on a centre and 1 point on a share nine times in ten, but another choice of orbitals often changes a share by 10 to 60% of itself, and typically moves a centre by 0.1 eV, or by 0.3 for an early metal's d and 0.7 for a metal's p."}, "notes": ["Our DFT code projects the states on free atoms' orbitals, made orthogonal by Löwdin's method, and our own script averages over energy, so counts and shares are approximate.", "A shell's centre is the mean energy of the middle 80% of its filled states, over all its element's atoms, and its marks are the means around their 10% and 90% points. Its count includes its share of the bonds, so a formally empty shell has one too.", "r²SCAN puts Gd's filled 4f states about 3 eV too high, and its empty ones too low.", "Energies are from the Fermi level, and states are counted down to −12 eV, or −17 for Gd 5d and Si 3p. A shell may have gaps between its marks, so its centre is a mean and needn't be a level. Weight in a distant band can pull a mark far out, and the centre too.", "Densities of states are of both spins, and are converged to about 5%, except beside narrow peaks and in dips. Those at the Fermi level are averaged over about 0.1 eV, so beside a steep edge they take in its tail.", "The rest of the states lies in shells that aren't named, such as most elements' outer s, or in no orbital, as between the atoms. Most metals' empty p shells aren't projected on, so their neighbours' counts and shares take in part of that weight.", "The d shell of Gd is wide enough to take in part of the neighbours' states, so its weight in the filled states and at the Fermi level can be too high.", "These states are calculated without spin–orbit coupling, which would split Au 5d and Gd 4f.", "The remaining notes are on the crystal's structure and ground state.", "r²SCAN can choose the wrong magnetic order in a metal."], "structure": {"cell": {"a": 4.19, "c": 10.129}, "sites": [["Gd", "2a", 0, 0, 0], ["Pd", "2c", 0, 0.5, 0.25], ["Au", "2d", 0, 0.5, 0.75], ["Si", "4e", 0, 0, 0.386]], "relaxed_in": "r²SCAN", "starting_structure": "a calculated one from the Open Quantum Materials Database"}, "values": {"filled_shells": {"Gd 5d": {"electrons_per_atom": 2.2, "centre_eV": -2.84, "lower_mark_eV": -8.3, "upper_mark_eV": -0.5}, "Gd 4f": {"electrons_per_atom": 7.1, "centre_eV": -5.54, "lower_mark_eV": -5.6, "upper_mark_eV": -5.5}, "Pd 4d": {"electrons_per_atom": 9.3, "centre_eV": -3.67, "lower_mark_eV": -5.6, "upper_mark_eV": -1.6}, "Au 5d": {"electrons_per_atom": 9.5, "centre_eV": -5.81, "lower_mark_eV": -7.1, "upper_mark_eV": -3.4}, "Si 3p": {"electrons_per_atom": 3.0, "centre_eV": -3.9, "lower_mark_eV": -7.4, "upper_mark_eV": -0.9}}, "states_at_the_fermi_level_per_eV_per_atom": 0.3, "mean_states_per_eV_per_atom_in_ranges_from_the_fermi_level": {"−1.5 to 0 eV": 0.52, "−0.3 to 0 eV": 0.32, "0 to 0.3 eV": 0.3, "0 to 1.5 eV": 0.43}, "shares_at_the_fermi_level_percent": {"Si 3p": 32, "Gd 5d": 30, "Pd 4d": 14, "Au 5d": 7, "Gd 4f": 3, "the rest": 14}, "states_at_the_fermi_level_per_eV_per_atom_of_its_element": {"Gd 5d": 0.45, "Gd 4f": 0.043, "Pd 4d": 0.22, "Au 5d": 0.098, "Si 3p": 0.24}}, "ground_state": {"method": "r²SCAN", "program": "our DFT code", "energy_above_hull_meV_per_atom": 0, "magnetic_order": "antiferromagnetic"}, "notes_on_the_results": {"notes": ["Within 1.5 eV of the Fermi level the density of states, per eV and atom and averaged over about 0.1 eV, is highest (3.71) at the upper end of that range. Within 1.5 eV of the Fermi level it is lowest (0.24) at +0.80 eV."]}, "run_times": {"this_property": ["Our DFT code, r²SCAN single point with density of states (10 atoms, 9×9×9 k-mesh, 17×17×17 k-mesh for the density of states, spin-polarised): 12 min on 16 vCPUs (Intel Xeon)."]}}